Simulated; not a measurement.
{"property": "adsorption energy", "adsorbate": "CH4", "adsorbate_name": "methane", "adsorbate_formula": "CH4", "surface": "Cu(100), with half a layer of Cl in fourfold hollows (c(2×2))", "series": ["Adsorption of the hydrides of C, N, O and F on Cu(100), with half a layer of Cl in fourfold hollows (c(2×2)), changing the element"], "definition": "The energy of the slab with one adsorbate, less those of the relaxed clean slab and the free adsorbate, so that a negative one means binding. It has no zero-point, thermal or spin–orbit term.", "method": "Plane-wave PAW DFT, with a dipole correction and Gaussian smearing of 0.2 eV, extrapolated to none. r²SCAN+rVV10 relaxed the slabs at a cutoff of 570 eV with a shifted 2×2 mesh, and their energies are single points with a shifted 4×4 mesh. rev-vdW-DF2 and vdW-DF2 each relaxed the lowest structure and its references again, with no search of its own (so a looser form may be lower in it) and with the slab scaled to its own lattice, at 510 eV (570 for vdW-DF2). The free adsorbate is in a box, at Γ with 0.01 eV of smearing. The DFT code's cutoffs are the middle of a smooth edge, and its single points have its search for lower electronic states. The slab's runs have no spin.", "slab": "The slab was cut from the bulk crystal, with 4 atomic layers. The lowest 2 are held at the bulk's places. Its cell has 64 Cu and 8 Cl, and one adsorbate on one side, which is 0.99 per nm².", "search": "The learned potential PET-MAD with D3 and another learned potential proposed poses from 208 starts and 48 further moves. DFT took a few steps in 10 trials, and went on to relax 2. The search was for the whole molecule, and didn't look for its reactions, whose products may lie much lower. Starts were put in contact, so a barrier may lie between the gas and a structure here.", "known_errors": "This sort of face wasn't checked against measurements. On others r²SCAN+rVV10 mostly bound small adsorbates too strongly, with mean errors of 23% for atoms, radicals and CO on bare metals, 31% for other molecules there and 41% on bare conducting compounds. Against the RPA on its own structures, on Cu, Ru, Mo and TiN, r²SCAN+rVV10 bound molecules more strongly by 0.42 eV on average (44%, in 38 cases), and atoms and radicals by 0.45 eV (12%, in 17). rev-vdW-DF2 did so by 21% and 13%. In 70 random cases, two searches that were at least as thorough as this one differed by over 0.05 eV in five (by up to 1.2 eV, or about 50%), and in a sixth only one of them found a minimum with the molecule whole. So a lower structure is missed in a few per cent or more. In 25 cases, 1.3 to 2 times the area moved the energy by 0.02 eV on average (1%), and 0.19 at most. On ten metallic faces two more held layers moved CO's and O's energies by 0.06 eV on average (2%), and by 0.13 at most.", "adsorption_energy_eV": {"r²SCAN+rVV10": -0.13, "rev-vdW-DF2": -0.12, "vdW-DF2": -0.14}, "agreement": "The 3 functionals agree on the sign. They span 0.02 eV, or 15% of r²SCAN+rVV10's value.", "in_r²SCAN+rVV10": {"geometry": {"about": "A bond here is a distance within 0.4 Å of the sum of two covalent radii, or 0.3 Å with H.", "binding": "No atom of it is within bonding distance of the surface, and it has no ordinary hydrogen bond.", "pair_that_comes_nearest_to_a_bond_ang": {"adsorbate H to surface Cl": 3.02}, "height_of_its_lowest_C_over_the_outermost_Cl_ang": 2.85, "its_most_changed_bonds_free_and_adsorbed_ang": {"C–H": [[1.087, 1.088], [1.087, 1.088], [1.088, 1.088], [1.088, 1.088]]}, "largest_move_in_the_slab_but_for_H_ang": {"Cl": 0.01}, "shortest_distance_to_its_periodic_images_ang": 8.29}, "parts_of_the_energy_eV": {"straining_the_slab": 0.0, "straining_the_adsorbate": 0.0, "joining_the_two_in_those_shapes": -0.13}, "rVV10's_term_within_the_whole_eV": -0.09, "bader_charges_e": {"net_on_the_adsorbate's_atoms": 0.0}, "dipole_of_the_free_adsorbate_debye": 0.0, "work_function_clean_and_covered_eV": [5.36, 5.34], "vibrations": {"about": "Harmonic and unscaled. The slab is fixed. Modes against the surface are rough, and those under 100 cm⁻¹ aren't listed.", "free_per_cm": [3151, 3149, 3149, 3031, 1561, 1561, 1326, 1325, 1325], "adsorbed_per_cm": [3144, 3144, 3143, 3024, 1553, 1552, 1320, 1320, 1318, 108], "change_of_zero_point_energy_on_adsorption_eV": 0.02}, "structure": {"about": "In Å, from the slab's nearest atom, with z along the outward normal.", "cell_ang": [[10.07, 0.0, 0.0], [0.0, 10.07, 0.0], [0.0, 0.0, 24.0]], "adsorbate": ["C 2.89 0.01 2.85", "H 2.18 0.02 3.68", "H 3.52 -0.87 2.91", "H 3.51 0.91 2.89", "H 2.34 0.00 1.91"], "nearest_atoms_of_the_slab": ["Cl 0.00 0.00 0.00", "Cl 2.52 2.52 0.00", "Cl 2.52 -2.52 0.00", "Cl 5.05 0.00 -0.01", "Cu 1.26 1.26 -1.65", "Cu 1.26 -1.26 -1.65", "Cu 3.78 1.26 -1.65", "Cu 3.78 -1.26 -1.65", "Cu -1.25 1.26 -1.65", "Cu -1.25 -1.26 -1.65"]}}, "as_the_other_functionals_relaxed_it": {"rev-vdW-DF2": {"lattice_longer_by_percent": 1.3, "distance_from_its_H_to_Cl_ang": 3.04}, "vdW-DF2": {"lattice_longer_by_percent": 5.4, "distance_from_its_H_to_Cl_ang": 3.03}}, "orbital_levels_from_the_vacuum_eV": {"about": "An empty level within 1.2 eV of the vacuum is left out.", "r²SCAN+rVV10": {"free_adsorbate": {"highest_filled": -9.78}}}, "runs_below": "They are those on the slab with its adsorbate, and any that ran out of memory. The references' had like inputs, and are left out with their warnings. The first steps were stopped after six on purpose, which the DFT code can call a failure.", "run_times": ["relaxations with a learned potential, and not DFT (77 atoms): 37 s on one shared H100.", "search for poses with the learned potential PET-MAD-S 1.6.0 and D3 (77 atoms): 828 s on 16 vCPUs (Intel Xeon).", "r²SCAN+rVV10 first steps from several poses in the DFT code, 3 runs (77 atoms): 582 to 2,859 s each on 8 vCPUs (AMD EPYC, Intel Xeon).", "r²SCAN+rVV10 relaxation (77 atoms): 61 s on 8 vCPUs (AMD EPYC).", "r²SCAN+rVV10 forces at displaced structures, for vibrations, in the DFT code (77 atoms): 4,087 s on 8 vCPUs (Intel Xeon).", "r²SCAN+rVV10 single point, 2 runs (77 atoms): 206 to 714 s each on 16 vCPUs (AMD EPYC, Intel Xeon).", "rev-vdW-DF2 relaxation (77 atoms): 344 s on 8 vCPUs (Intel Xeon).", "rev-vdW-DF2 single point (77 atoms): 91 s on 16 vCPUs (Intel Xeon).", "vdW-DF2 relaxation (77 atoms): 887 s on 8 vCPUs (Intel Xeon).", "vdW-DF2 single point (77 atoms): 220 s on 16 vCPUs (Intel Xeon)."]}